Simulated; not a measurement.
{"formula": "CaHPO3·H2O", "space_group": "P2_1/c", "property": "band gap under pressure", "method": {"name": "r²SCAN+rVV10, from cells of slightly less and more volume with the shape and atoms relaxed, at 0 K", "program": "dft", "known_error": "In our tests of r²SCAN on nine mostly stiff crystals without moments, the gap's dE/d ln V was on average 1.0 eV from the measured one and its dE/dP 7 meV per GPa, though a soft crystal's error per GPa can be many times that."}, "notes": ["Its molecules, chains or layers are only weakly bound to one another, so the modulus, and any slope per GPa, is rough.", "The remaining notes are on the crystal's structure and ground state.", "The gap in r²SCAN+rVV10 is typically 20 to 30% too narrow, by our tests."], "caution": "Some of these results are doubtful; see the notes after them.", "structure": {"cell": {"a": 7.52, "b": 6.67, "c": 7.904, "beta": 109.88}, "sites": [["Ca", "4e", 0.1075, 0.1333, 0.3486], ["H", "4e", 0.3132, 0.0549, 0.7182], ["H", "4e", 0.3955, 0.7311, 0.5146], ["H", "4e", 0.4984, 0.0888, 0.6749], ["P", "4e", 0.2272, 0.6391, 0.5119], ["O", "4e", 0.067, 0.704, 0.9556], ["O", "4e", 0.1803, 0.0211, 0.8635], ["O", "4e", 0.2616, 0.559, 0.7], ["O", "4e", 0.3604, 0.1032, 0.6244]], "relaxed_in": "r²SCAN+rVV10", "starting_structure": "a measured one from the Crystallography Open Database"}, "values": {"gap_slope_with_pressure_meV_per_GPa": 133, "gap_slope_with_log_volume_eV": -6.39, "least_direct_gap_slope_with_log_volume_eV": -6.46, "hydrostatic_bulk_modulus_GPa": 48.0}, "ground_state": {"method": "r²SCAN+rVV10", "program": "dft", "energy_above_hull_meV_per_atom": 18, "band_gap_eV": 6.88, "magnetic_order": "none"}, "notes_on_the_results": {"notes": ["With 2% less and more volume (steps of 0.02 in ln V), and the shape and atoms relaxed, the pressure changes by +1.00 and −0.92 GPa, which is a bulk modulus of 48.0 GPa. Each 1% of volume changes a by 0.65%, b by 0.25% and c by 0.14%, and the angles too.", "The r²SCAN+rVV10 gap changes by +127 meV when squeezed and by −128 meV when stretched, so dE/d ln V is −6.39 eV and dE/dP is 133.2 meV per GPa.", "The least direct gap changes by +129 meV when squeezed and by −130 meV when stretched, so its dE/d ln V is −6.46 eV and its dE/dP is 134.8 meV per GPa.", "Its elastic constants didn't settle whether the structure is mechanically stable, and these results are for it with its symmetry kept."]}, "run_times": {"this_property": ["r²SCAN+rVV10 relaxation in a fixed cell, 7 runs (36 atoms, 120 k-points): from 17 s (1 step) to 51 s (7 steps) on 16 vCPUs (AMD EPYC), summing to 3.9 min.", "r²SCAN+rVV10 single point with band energies, 3 runs (36 atoms, 24 k-points, bands at 50 k-points): 13 to 15 s each on 16 vCPUs (AMD EPYC), summing to 42 s.", "Together these used 74 vCPU-minutes."]}}